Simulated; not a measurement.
{"step": "CH3N(CH)NH2* → CH3NCH* + NH2*", "face": "Rh(111)", "about": "Part of a network of reactions for the thermal atomic layer deposition of Rh on itself. The slab was cut from the crystal at rev-vdW-DF2's lattice (a = 3.811 Å), and is 6.6 Å thick, with its lowest 50% of atoms held. In rev-vdW-DF2's tests of this slab with Cl, CO and an adatom, a finer k-mesh than the energies' moved an energy of adsorption by up to 0.01 eV (0.6%), a wider cell (where the site was the same) by 0.04 eV (2.1%), and more held layers by 0.06 eV (3.0%), where the percentages are of those energies' mean size. The clean slab has no moment in rev-vdW-DF2, but r²SCAN+rVV10 has a magnetic state that is 3 meV an atom lower, which isn't used.", "method": "Plane-wave PAW DFT in our DFT code. rev-vdW-DF2 made the structures and vibrations, from starts that learned potentials proposed, and r²SCAN+rVV10, optB88-vdW and RPBE are single points on those structures. optB88-vdW is close kin to rev-vdW-DF2, so their agreement shows little, and RPBE has no dispersion, so it binds large fragments too weakly. A star marks what is adsorbed. Each fragment is alone in its cell on a clean face, where a film that grows is crowded and rough. Energies are electronic, with no zero-point energy unless they say so. The slab is Rh64, with its lowest 32 atoms held, in a cell of 1.01 nm² by 25 Å, with a dipole correction. Its k-mesh is 2×2 shifted for structures and 3×3 shifted for energies, which are extrapolated from a Gaussian smearing of 0.2 eV. Each energy had a search for lower electronic states. rev-vdW-DF2's also tested for a magnet, and the other methods have spin only where it found one. Wavenumbers are with the slab held still, so by the reduced mass the stretch of a bond to one of its atoms is too low, by up to about half where that atom is much the lighter. Reactants and products are each at their lowest found, and apart, from runs that aren't among those timed here. Atoms count as bonded within 1.22 times the sum of their covalent radii plus 0.1 Å, and hollows of different stacking aren't told apart.", "search": "The learned potential PET-MAD began 18 scans and 40 guesses with the bonds half made, and refined the lowest, which it also tried at 24 other places. Another learned potential climbed from 32 copies of the lowest tops. DFT tried 1 of the lowest paths, and a lower one may exist. Moves between sites and conformers are taken to be faster than the step. One calculator jumped between all these structures, which is the likely cause of any warning on its trajectory's energy.", "known_errors": ["Against 15 barriers of small molecules on Ru, Rh, Ir and NiAl, derived from measurements (three are those of functionals that match molecular beams, one of them RPBE), the mean absolute error was 0.41 eV (46% of the mean size) in rev-vdW-DF2, 0.50 (55%) in r²SCAN+rVV10, 0.35 (39%) in optB88-vdW and 0.16 (18%) in RPBE. On average rev-vdW-DF2 put the 7 from the gas 0.56 eV (77%) too low, the 5 splittings on the surface 0.29 eV (31%) too low and the 3 recombinations 0.28 eV (22%) too high. In rev-vdW-DF2, 29 differences between them of over 0.2 eV (0.87 on average) were 58% off, and 86% had the right sign. So rev-vdW-DF2 missed our pass mark (0.2 eV and 25%, with differences under 50% off and 85% right in sign). RPBE met it. Trends between faces are barely tested. No measured case had a halogen, a precursor or a large ligand, or was on Mo or a silicide.", "A random 162 steps were searched again on PET-MAD alone, about three times as hard and from another seed. In rev-vdW-DF2 its top was over 0.1 eV lower (about 14% of a typical barrier) in 24, and that much higher in 11. Only 10 of the lower ones were converged saddles that lead to the products, and those were at most 0.5 eV lower.", "As a test of the program alone, VASP made r²SCAN+rVV10 single points on the same structures for 1099 steps of smaller fragments without spin. Its barriers differed from our DFT code's by a mean 0.004 eV (0.6% of their mean size), and by at most 0.03."], "outcome": "The top is a saddle that was converged on DFT's forces, with a negative curvature along its mode. DFT relaxations from its two sides gave the structures before and after it. Those could stop at 0.05 eV/Å, so either may be a shelf and no true minimum.", "top_above_the_reactants_eV": {"rev-vdW-DF2": 0.24, "r²SCAN+rVV10": 0.31, "optB88-vdW": 0.2, "RPBE": 0.21, "range": "0.11 eV, 46% of their mean size (0.11 eV without RPBE)"}, "reaction_energy_eV": {"rev-vdW-DF2": -1.3, "r²SCAN+rVV10": -1.42, "optB88-vdW": -1.32, "RPBE": -1.35, "range": "0.12 eV, 9% of their mean size (0.12 eV without RPBE)", "signs": "agree"}, "rates": {"about": "By transition-state theory, at kT/h over the highest in free energy of the top and the two sides, with no tunnelling, diffusion or count of equivalent paths. Where two fragments meet, a constant is per site, and is to be multiplied by both coverages. The adsorbate's atoms vibrate harmonically on a rigid slab, with imaginary modes and those under 50 cm⁻¹ raised to that, which understates the entropy of what is loosely bound.", "°C": [200, 300, 400], "forward": {"rev-vdW-DF2_zero_point_change_to_the_top_eV": -0.08, "rev-vdW-DF2_prefactor_over_the_top_at_300_°C_per_s": "1.3e+13", "log10_rate_constant_per_s": {"rev-vdW-DF2": [11.3, 11.7, 12.0], "r²SCAN+rVV10": [10.5, 11.0, 11.4], "optB88-vdW": [11.7, 12.0, 12.3], "RPBE": [11.6, 12.0, 12.2], "range": [1.2, 1.0, 0.9], "range_without_RPBE": [1.2, 1.0, 0.9]}}, "backward": {"rev-vdW-DF2_zero_point_change_to_the_top_eV": -0.01, "rev-vdW-DF2_prefactor_over_the_top_at_300_°C_per_s": "2.8e+12", "log10_rate_constant_per_s": {"rev-vdW-DF2": [-3.9, -1.0, 1.0], "r²SCAN+rVV10": [-5.9, -2.7, -0.4], "optB88-vdW": [-3.7, -0.8, 1.1], "RPBE": [-4.0, -1.1, 0.9], "range": [2.2, 1.9, 1.5], "range_without_RPBE": [2.2, 1.9, 1.5]}}}, "in_rev-vdW-DF2": {"apart": {"CH3N(CH)NH2*": "C to 2 Rh; N to 1 Rh (×2)", "CH3NCH*": "C to 2 Rh; N to 2 Rh", "NH2*": "N to 2 Rh"}, "along_the_path": {"before": {"eV_against_the_top_on_the_structures_mesh": -0.24, "parting_N3–N8_Å": 1.49, "bonded": "C to 2 Rh; N to 1 Rh (×2)"}, "top": {"eV_against_the_top_on_the_structures_mesh": 0.0, "parting_N3–N8_Å": 1.87, "bonded": "C to 2 Rh; N to 1 Rh (×2)"}, "after": {"eV_against_the_top_on_the_structures_mesh": -1.52, "parting_N3–N8_Å": 4.69, "bonded": "C to 2 Rh; N to 2 Rh (×2)"}}, "at_the_top": {"bonds_to_the_slab_Å": {"C1–Rh(s)": [2.03, 2.1], "N3–Rh(s)": [2.03], "N8–Rh(s)": [2.02]}, "own_bonds_Å": {"C1–N3": 1.41, "N3–C4": 1.47}, "bader_charge_e": -0.22, "bader_charges_e": {"C1": 0.13, "N3": -0.79, "C4": 0.31, "N8": -0.76}, "work_function_eV": {"clean": 5.43, "with_it": 4.11}, "d_band_centre_of_the_bonded_atoms_when_clean_eV": -1.77, "largest_move_of_a_slab_atom_Å": 0.16, "wavenumbers_cm-1": "376i 141 143 180 229 278 305 396 453 474 592 616 689 818 852 866 1055 1080 1128 1189 1375 1414 1426 1433 2908 2921 2999 3029 3293 3421", "structure_Å": "C1 0.00 0.00 1.62; H2 -0.05 -0.67 2.49; N3 0.11 1.37 1.91; C4 -0.52 1.90 3.12; H5 -1.61 1.76 3.03; H6 -0.16 1.37 4.01; H7 -0.32 2.98 3.20; N8 1.93 1.79 2.07; H9 1.94 2.64 2.64; H10 2.29 0.98 2.59; Rh(s) -1.47 -0.32 0.15; Rh(s) 1.21 -0.40 0.04; Rh(s) -0.18 2.06 0.03; Rh(s) 2.51 2.00 0.14"}}, "run_times": ["a search for a fragment's poses with the learned potential PET-MAD (74 atoms): 465 s on 16 vCPUs (AMD EPYC).", "a search for a step's saddles with the learned potential PET-MAD (74 atoms): 1,011 s on 16 vCPUs (AMD EPYC).", "rev-vdW-DF2 search for a saddle and its ends in our DFT code, with the learned potential PET-MAD choosing the steps (74 atoms): 661 s on 16 vCPUs (AMD EPYC).", "rev-vdW-DF2 relaxation of a slab in our DFT code (64 atoms): 27 s on 16 vCPUs (AMD EPYC).", "rev-vdW-DF2 single point on a slab in our DFT code, with a search for lower electronic states, 3 runs (64 to 74 atoms): 18 to 305 s each on 16 vCPUs (AMD EPYC).", "r²SCAN+rVV10 single point on a slab in our DFT code, with a search for lower electronic states, 2 runs (64 to 74 atoms): 101 to 249 s each on 16 vCPUs (AMD EPYC).", "optB88-vdW single point on a slab in our DFT code, with a search for lower electronic states, 2 runs (64 to 74 atoms): 40 to 97 s each on 16 vCPUs (AMD EPYC).", "RPBE single point on a slab in our DFT code, with a search for lower electronic states, 2 runs (64 to 74 atoms): 29 to 69 s each on 16 vCPUs (AMD EPYC).", "searches for saddles and their ends with a learned potential, and not DFT (74 atoms): 17 s on one shared H100.", "rev-vdW-DF2 force constants of an adsorbate by finite differences in our DFT code, 2 runs (74 atoms): 496 to 574 s each on 16 vCPUs (AMD EPYC)."]}